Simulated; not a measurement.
{"formula": "La3PdPt2In3", "space_group": "P-62m", "property": "electric field gradients and quadrupole couplings", "method": {"name": "r²SCAN", "program": "our DFT code", "known_error": "These runs use's own PAW data, which differ from the ground state's."}, "notes": ["The gradients are for atoms at rest. Vzz is the tensor's principal value of largest size. A coupling is the size of eQVzz/h, for the isotope's tabulated quadrupole moment Q (Stone, IAEA, INDC(NDS)-0833, 2021).", "Spin–orbit coupling is left out, which can move the gradients at and beside Pt and In. In our tests it moved some heavy elements' by next to nothing, and Bi's in Bi₂Se₃ by over half.", "We haven't compared a gradient at Pt with measurement, so the known error doesn't cover it."], "caution": "Some of these results are doubtful; see the notes after them.", "values": {"sites": {"La": {"Vzz_1e21_V_per_m2": -5.52, "asymmetry": 0.28, "isotope": "139La", "quadrupole_coupling_size_MHz": 27.5, "highest_NQR_line_MHz": 5.84}, "Pd": {"Vzz_1e21_V_per_m2": 3.5, "asymmetry": 0.0, "isotope": "105Pd", "quadrupole_coupling_size_MHz": 55.8, "highest_NQR_line_MHz": 16.7}, "Pt": {"Vzz_1e21_V_per_m2": 40.8, "asymmetry": 0.0, "Vzz_axis": "along c"}, "In": {"Vzz_1e21_V_per_m2": 2.33, "asymmetry": 0.02, "isotope": "115In", "quadrupole_coupling_size_MHz": 43.5, "highest_NQR_line_MHz": 7.26}}}, "structure": {"cell": {"a": 7.799, "c": 4.11}, "sites": [["La", "3f", 0.4173, 0, 0], ["Pd", "1a", 0, 0, 0], ["Pt", "2d", "1/3", "2/3", 0.5], ["In", "3g", 0.7551, 0, 0.5]], "relaxed_in": "r²SCAN", "starting_structure": "a calculated one from the Open Quantum Materials Database"}, "ground_state": {"method": "r²SCAN", "program": "our DFT code", "energy_above_hull_meV_per_atom": 0, "magnetic_order": "none"}, "notes_on_the_results": {"notes": ["By Löwdin's projections in our DFT code, Pt's d orbitals hold 9.01 electrons, and dxy + dx²−y² − (dxz + dyz)/2 − dz² is +0.02, with z along the axis of Vzz. These counts move charge from anions to cations, so they compare only between sites with like neighbours, and to about 0.03 electron. A positive imbalance makes Vzz more positive, but uneven p orbitals, which aren't counted, often outweigh it.", "The gradient at Pd and Pt is what is left of large parts that cancel. In our repeats of gradients over 0.3 × 10²¹ V/m² that passed our other checks, our DFT code's and VASP's sizes differed by over a quarter at 3 of 36 sites of Pd.", "At La, Pd and In, a coarser mesh of k-points may change the gradient by up to a quarter, or by 0.04 × 10²¹ V/m² where it is small."]}, "run_times": {"this_property": ["Our DFT code, r²SCAN single point with electric field gradients (9 atoms, 2,420 k-points): 2.4 min on 4 vCPUs (Intel Xeon).", "Our DFT code, r²SCAN single point with electric field gradients on a coarser k-mesh as a check (9 atoms, 1,024 k-points): 92 s on 4 vCPUs (Intel Xeon).", "Our DFT code, r²SCAN single point (9 atoms, 588 k-points): 47 s on 4 vCPUs (AMD EPYC).", "Together these used 19 vCPU-minutes."]}}